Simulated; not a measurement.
{"formula": "EuSi2O2N2", "space_group": "P1", "property": "orbital make-up of the electronic states", "method": {"name": "r²SCAN, with Löwdin's projections of the states", "program": "our DFT code", "known_error": "In our tests on 61 crystals, our DFT code and VASP agreed within 0.05 eV on a centre and 1 point on a share nine times in ten, but another choice of orbitals often changes a share by 10 to 60% of itself, and typically moves a centre by 0.1 eV, or by 0.3 for an early metal's d and 0.7 for a metal's p."}, "notes": ["Our DFT code projects the states on free atoms' orbitals, made orthogonal by Löwdin's method, and our own script averages over energy, so counts and shares are approximate.", "A shell's centre is the mean energy of the middle 80% of its filled states, over all its element's atoms, and its marks are the means around their 10% and 90% points. Its count includes its share of the bonds, so a formally empty shell has one too.", "Energies are from the valence-band top, and states are counted down to −12 eV. A shell may have gaps between its marks, so its centre is a mean and needn't be a level. Weight in a distant band can pull a mark far out, and the centre too.", "The shares of the highest filled and the lowest empty state are means over any states that are degenerate with them. Those within 0.3 eV can differ, since a flatter band nearby can outweigh that state.", "The d shell of Eu is wide enough to take in part of the neighbours' states, so its weight in the filled states can be too high.", "These states are calculated without spin–orbit coupling, which would split Eu 4f.", "The remaining notes are on the crystal's structure and ground state.", "r²SCAN can make the volume of a compound of divalent Eu 5% too small.", "r²SCAN puts europium's filled 4f states too high, so the real gap may be much wider than r²SCAN's.", "r²SCAN can choose the wrong magnetic order, or give one to a crystal that really has none."], "caution": "Some of these results are doubtful; see the notes after them.", "structure": {"cell": {"a": 7.087, "b": 7.249, "c": 7.259, "alpha": 88.76, "beta": 84.85, "gamma": 75.92}, "sites": [["Eu", "1a", 0, 0, 0], ["Eu", "1a", 0.0115, 0.0106, 0.5097], ["Eu", "1a", 0.4768, 0.1058, 0.2522], ["Eu", "1a", 0.49, 0.1154, 0.7603], ["Si", "1a", 0.1273, 0.4497, 0.9375], ["Si", "1a", 0.2167, 0.4541, 0.5251], ["Si", "1a", 0.3214, 0.6655, 0.1835], ["Si", "1a", 0.4088, 0.666, 0.7739], ["Si", "1a", 0.6247, 0.4597, 0.4364], ["Si", "1a", 0.7077, 0.4563, 0.0243], ["Si", "1a", 0.8278, 0.6564, 0.69], ["Si", "1a", 0.9117, 0.6594, 0.2754], ["O", "1a", 0.2124, 0.235, 0.0065], ["O", "1a", 0.2283, 0.2297, 0.514], ["O", "1a", 0.259, 0.8849, 0.2486], ["O", "1a", 0.2751, 0.8788, 0.7557], ["O", "1a", 0.6789, 0.2399, 0.5007], ["O", "1a", 0.6783, 0.2424, 0.0104], ["O", "1a", 0.8094, 0.8721, 0.758], ["O", "1a", 0.8081, 0.8835, 0.2683], ["N", "1a", 0.1119, 0.6164, 0.11], ["N", "1a", 0.2774, 0.4962, 0.7453], ["N", "1a", 0.3916, 0.5057, 0.3611], ["N", "1a", 0.493, 0.6256, 0.9934], ["N", "1a", 0.6143, 0.6196, 0.6159], ["N", "1a", 0.7703, 0.5031, 0.2432], ["N", "1a", 0.8944, 0.4907, 0.8647], ["N", "1a", 0.9963, 0.6099, 0.4949]], "relaxed_in": "r²SCAN", "starting_structure": "a calculated one from the Materials Project"}, "values": {"filled_shells": {"Eu 5d": {"electrons_per_atom": 0.8, "centre_eV": -6.39, "lower_mark_eV": -8.6, "upper_mark_eV": -3.4}, "Eu 4f": {"electrons_per_atom": 6.9, "centre_eV": -0.13, "lower_mark_eV": -0.3, "upper_mark_eV": 0.0}, "Si 3p": {"electrons_per_atom": 1.0, "centre_eV": -8.28, "lower_mark_eV": -10.7, "upper_mark_eV": -6.2}, "O 2p": {"electrons_per_atom": 5.0, "centre_eV": -6.32, "lower_mark_eV": -8.3, "upper_mark_eV": -4.9}, "N 2p": {"electrons_per_atom": 4.5, "centre_eV": -7.19, "lower_mark_eV": -11.0, "upper_mark_eV": -4.4}}, "shares_within_0.3_eV_of_the_valence_band_top_percent": {"Eu 4f": 98, "Eu 5d": 1}, "shares_within_0.3_eV_of_the_conduction_band_bottom_percent": {"Eu 5d": 25, "Eu 4f": 7, "Si 3p": 4, "O 2p": 3, "N 2p": 2, "the rest": 60}, "shares_of_the_highest_filled_state_percent": {"Eu 4f": 99, "O 2p": 1}, "shares_of_the_lowest_empty_state_percent": {"Eu 5d": 19, "Eu 4f": 9, "Si 3p": 3, "O 2p": 1, "N 2p": 1, "the rest": 66}, "other_spins_edge_below_the_valence_band_top_eV": 3.88, "other_spins_edge_above_the_conduction_band_bottom_eV": 0.43, "top_and_bottom_have_opposite_spins": false}, "ground_state": {"method": "r²SCAN", "program": "our DFT code", "energy_above_hull_meV_per_atom": 0, "magnetic_order": "ferromagnetic", "kind_of_order_is_decided_in_this_method": false}, "notes_on_the_results": {"notes": ["What a shell has below the lowest energy that is counted, as in the 2s bands of N, O and F, is left out, so its count can be short. That limit may run through a band here, so the marks and centres of Si 3p and N 2p may depend on it.", "The rest of the states lies in shells that aren't named, such as most elements' outer s, or in no orbital, as between the atoms. At the conduction-band bottom it is so large that the named shells are a poor description. Most metals' empty p shells aren't projected on, so their neighbours' counts and shares take in part of that weight.", "The remaining notes are on the crystal's structure and ground state.", "The magnetic order is undecided, since the lowest states are too close to rank with confidence.", "The gap depends on the order: in r²SCAN and on the same k-points, another state, with opposed spins and no net moment, has a gap that is 0.13 eV wider."]}, "run_times": {"this_property": ["Our DFT code, r²SCAN single point with density of states (28 atoms, 80 k-points, 8×8×8 k-mesh for the density of states, spin-polarised): 6.5 min on 16 vCPUs (AMD EPYC)."]}}